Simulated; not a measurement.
{"formula": "In2Hf3Se6", "space_group": "C2/m", "property": "Bader charges", "method": {"name": "r²SCAN+rVV10, with Bader's analysis of the density", "program": "our DFT code", "known_error": "In our tests on over 100 crystals, our DFT code's and VASP's mean charges of an element differed by 0.01 e in the median, and by about 0.3 e at most, in perchlorates, where our DFT code's match a calculation with all the electrons."}, "notes": ["A Bader charge is not an oxidation state: in a salt it's usually smaller, and in an alloy it also counts how the atoms share the space.", "Our own script averages the atoms' charges, and gives any maximum of the density on a bond between two like atoms of a non-metal or metalloid to those atoms.", "Electrons between the atoms, as in an electride, count as an atom's unless the density has a maximum there.", "The values leave out spin–orbit coupling."], "structure": {"cell": {"a": 6.434, "b": 11.145, "c": 8.211, "beta": 105.26}, "sites": [["In", "4g", 0, 0.1663, 0], ["Hf", "2c", 0, 0, 0.5], ["Hf", "4h", 0, 0.3315, 0.5], ["Se", "4i", 0.2659, 0, 0.2972], ["Se", "8j", 0.2356, 0.1663, 0.7043]], "relaxed_in": "r²SCAN+rVV10", "starting_structure": "a calculated one from the Alexandria database"}, "values": {"mean_charges_e": {"In": 0.69, "Hf": 1.91, "Se": -1.18}, "mean_basin_volumes_Å3": {"In": 28.3, "Hf": 13.7, "Se": 30.5}}, "ground_state": {"method": "r²SCAN+rVV10", "program": "our DFT code", "energy_above_hull_meV_per_atom": 105, "magnetic_order": "none"}, "run_times": {"this_property": ["Our DFT code, r²SCAN+rVV10 single point with Bader charges (11 atoms, 360 k-points): 34 s on 16 vCPUs (Intel Xeon)."]}}